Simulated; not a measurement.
{"title": "Selective deposition: Ru(tmm)(CO)₃ [tricarbonyl(trimethylenemethane)ruthenium] on a layer of the inhibitor SiMe₂(C₂H₄CF₃)(NMe₂) [(dimethylamino)dimethyl(3,3,3-trifluoropropyl)silane] on amorphous SiO₂ with 4.1 OH per nm²", "layer": {"each_molecule_binds_by": "SiMe₂(C₂H₄CF₃)(NMe₂) + H* → SiC₅H₁₀F₃* + C₂H₇N", "molecules_in_the_full_cell": 3, "molecules_per_nm2": 2.1, "note": "The layer is taken as given here, whether or not it would form and last at a process's temperature."}, "notation": "A star marks what is bound to the surface, and an inhibitor's group is written as its formula in square brackets.", "series": [{"series": "Selective deposition: Ru(tmm)(CO)₃ [tricarbonyl(trimethylenemethane)ruthenium] on a layer of SiMe₂(C₂H₄CF₃)(NMe₂) [(dimethylamino)dimethyl(3,3,3-trifluoropropyl)silane] on each surface", "what_changes": "the surface"}, {"series": "Selective deposition: each precursor on a layer of SiMe₂(C₂H₄CF₃)(NMe₂) [(dimethylamino)dimethyl(3,3,3-trifluoropropyl)silane] on amorphous SiO₂ with 4.1 OH per nm²", "what_changes": "the precursor"}, {"series": "Selective deposition: Ru(tmm)(CO)₃ [tricarbonyl(trimethylenemethane)ruthenium] on a layer of each inhibitor on amorphous SiO₂ with 4.1 OH per nm²", "what_changes": "the inhibitor"}], "method": {"slab": "The slab was cut from a glass that the learned potential PET-MAD-S 1.6 quenched from the melt, and that r²SCAN+rVV10 relaxed to zero stress. Its lower part is held, and the cut bonds there are capped with H or OH. That potential chose which silanols to condense, and annealed the top, and r²SCAN+rVV10 then chose among several forms. Learned potentials proposed the layer's packing. For this record DFT relaxed all but the 34 held atoms of the slab's 155 (Si₃₂C₁₅H₃₉O₆₀F₉), in a periodic cell of 12.05 by 12.04 Å at 91° (1.45 nm²) that is 30 Å high. Those atoms and that height are the full layer's.", "dft": "Plane-wave PAW DFT, with a cutoff of 570 eV (around which the plane waves fade out), the Γ point alone, Gaussian smearing of 0.01 eV and a dipole correction. Each gas is one molecule in a box, at the same cutoff. Structures were converged on r²SCAN+rVV10's own forces, to 0.05 eV/Å, or at worst 0.1, unless a doubt says otherwise, by our optimiser, in which a learned potential only chooses the next point. Each energy is then a single point with a search for lower electronic states, magnetic ones included. The values in HSE06-D3(BJ), optB88-vdW, rev-vdW-DF2 and ωB97M-V are such single points on r²SCAN+rVV10's structures, and not those methods' own minima or saddles.", "search": "The structures were proposed by the potential PET-MAD (PET-MAD-S 1.6, learned from r²SCAN without spin), with D3(BJ) added. For binding, the whole precursor was dropped on the layer from up to 32 starts, and the lowest were briefly annealed with the layer. A reaction's own start counts as bound too, unless the potential's way in to it has a hump that would hinder it. A lower start behind such a hump is noted, or listed as a reaction if it binds by over 1.8 eV. Each search's energies count from the lowest, in DFT, of a few forms of the layer alone, among them any lower one that it had itself made. These reactions were searched, unless a note says otherwise: the sort that is fastest on the clean face and up to two others, at the roomiest places that the layer leaves, and the likeliest of a few sorts of attack on the inhibitor. For each, the precursor was lowered into the layer from up to 32 starts, held with its bonds half made, and annealed. The lowest structures were climbed to saddles, or scanned along those bonds. Where the top was low, the precursor was also drawn back out by stages, to look for a higher point on its way in. DFT then converged the best path's top and its products, but didn't follow the path between them. A saddle has a negative curvature in DFT along the reacting bonds, and may have soft unstable motions besides. Where none was reached, the top is a structure that springs held, without the springs' energy, which can lie above or below the true saddle. Where the way in has a top too, the values are for the one whose free energy at 500 K is estimated to be higher, and each rate takes whichever is higher by its own method and temperature. A second learned potential also annealed some of the best structures, and its structure is used where DFT found that clearly lower. A lower pose or path, or another reaction altogether, may exist.", "states": "All of these are r²SCAN+rVV10's, unless a key names another method. An atom's number is its place in the cell, and a bonded neighbour is any atom within about 1.3 times the sum of the covalent radii, which at a saddle can be a mere contact. Energies count from the surface before the step, with any arriving gas far away. A slab's gap and edges are those of the whole thin slab at its k-points, surface states and underside included, so they aren't the material's own. The dipole is the whole cell's, and is positive where its positive end is on top. The room above a site is the mean distance to the inhibitors' nearest heavy atom from points 1.5, 3 and 4.5 Å above it, each counted up to 6 Å. Positions are those of the precursor and the atoms that hold it, with the vacuum along +z.", "rates": "Rates are by transition-state theory, from each named method's energies on r²SCAN+rVV10's structures, with a value for each temperature. The spread is the range of the methods' logarithms. rev-vdW-DF2 and optB88-vdW are close kin, so their agreement shows little. Gases are ideal, with their translation, rigid rotation, symmetry number and spin. Calculated vibrations are r²SCAN+rVV10's harmonic ones, of the whole molecule and of the surface's light atoms that it engages. A small imaginary one counts as real, and any under 50 cm⁻¹ is raised to that. Estimated vibrations come from a rule of ours, which turns a gas's rigid motions into soft vibrations and is fitted to calculated ones, so their prefactors are only typical ones. On 919 calculated states, most of them outside that fit, it misses the free energy's thermal part by 12% on average (about 13-fold in a rate at 280 °C), and by far more with bulky ligands, so it's shifted to match a like calculated state where there is one. For a bulky precursor that is bonded or reacting on an insulator's layer, that shift instead comes from fits of ours to how tightly its structure is held, made on about 4,000 calculated states. With each face left out in turn, they miss those states' thermal part by 5% on average (about threefold in a rate at 250 °C). They're less sure in the most crowded states, and at a top that is no saddle. Every site is taken to cover 0.2 nm², to match the calculated one, to ignore its neighbours and to trap each molecule that strikes it while it's empty. Desorption follows from that by detailed balance. “At once” marks a constant over kT/h, about 10¹³ s⁻¹, where this theory fails and no spread is given. A reaction's rate is how fast an unreacted site is converted for good, if that were its only reaction. A product can fall back until its by-product leaves, or until a further step uses it up, which is assumed to take a second. Only the time that a site spends unreacted is counted, so a rate can exceed that step's. The rate includes the wait for a molecule, so it can't exceed the collisions, and methods that all reach that limit may still differ on the barrier. Tunnelling, other conformers and a weakly bound molecule's free gliding are left out, so the spread isn't the whole error. These are single steps on an ideal face, and not rates of growth."}, "known_errors": ["This method's transition states missed our check against measurements: r²SCAN+rVV10 put 18 of 19, mostly of small molecules on silicon and metals, lower against the gas than experiments do, and was off by 0.38 eV on average (76% of their mean size, or 3.7 decades in a rate at 250 °C), and rev-vdW-DF2 by 0.30 eV (59%). A second check judged r²SCAN+rVV10's mean errors by pass marks that we fixed beforehand. Its measurements are mostly of small molecules, and its desorptions mostly of weakly bound ones, near 200 K. The 55 free-energy barriers to desorption from metals were 22% off, mostly too high, which passes, but is no better than guessing one value for all (rev-vdW-DF2 was 30% off, mostly too low, and misses). Without Au and Ag r²SCAN+rVV10's error is 32%, which would miss. The 31 on bare oxides and graphite were 18% off, which passes (rev-vdW-DF2 was 29% off, and misses). The 20 prefactors of desorption were 1.5 decades off, mostly too high, which only just passes, but is no better than guessing one value for all. The 16 free-energy barriers to a first reaction on metals were 26% off, mostly too low, which misses (rev-vdW-DF2 was 26% off, mostly too low, and misses). The 14 free-energy barriers to a layer's decomposition on metals were 51% off, mostly too high, which misses, and is no better than guessing one value for all (rev-vdW-DF2 was 50% off, and misses). The worst was four times too high, in a perfect layer that left its fragments no free site, and 3 more layers gave no value. The 10 chances that a precursor reacts at a collision were 4.2 decades off, too high in 8, which misses, and is no better than guessing one value for all (rev-vdW-DF2 was 4.0 decades off, too high in 8, and misses). About half of those references are our estimates from the dose that saturates a face, whereas the calculation is for its best site. The 12 chances that H₂ or CH₄ reacts at a collision with a metal were 1.6 decades off, too high in 12, which passes (rev-vdW-DF2 was 1.0 decades off, too high in 10, and passes). The 43 full layers' densities were 27% off, which misses. On metals the outcome was right for 42 of 43 molecules that react on heating, and 18 of 27 that leave whole, which misses. Another 5 of its slowest cases hadn't ended. No rate was checked for a precursor of Mo, Ru or Hf, on a native oxide, or for any precursor on a layer.", "The layer is one packing in a small periodic cell, on an ideal slab, and a missing molecule repeats in every cell. A real layer has a range of gaps, and boundaries and dirt, and can spread aside to make room. A co-reactant can also change it, as by hydrolysing a silane's remaining ligands. So these numbers don't say whether a real film grows. No barrier in a layer has been checked against a measurement.", "Forty cases on layers were searched again, from another seed and with twice the effort. In r²SCAN+rVV10, 76 bound states moved by 0.06 eV on average (5% of the binding), and three were lower by 0.2 to 0.9 eV. 126 reactions' tops moved by 0.15 eV (13% of their mean distance from the gas's level): 12 were lower by 0.2 to 1.3 eV, and 14 higher by 0.2 to 1.0. So the fastest rate at 250 °C moved over a hundredfold on 17 of 75 faces. Both searches share their potentials and their rules for sites, and can miss the same path.", "Outside the rates, energies are electronic ones, extrapolated to no smearing, with no zero-point, thermal or entropy terms and no spin–orbit coupling. They hold for this slab and coverage, and the slab's size wasn't varied for this case.", "These are calculated steps on ideal slabs, and no forecast of whether or where a film grows, even where the methods agree. A rule that we built on such steps called 22 of 50 published cases of selective deposition rightly (44%), where always saying “no selectivity” gets 25.", "The SiO₂ slab isn't in its lowest form. The values here count from the slab as it was prepared, unless they say otherwise."], "doubts": ["This is one patch of 1.5 nm² of one glass, whose sites differ from each other and from other patches'. It has strained small rings, and hollows about 5 Å deep."], "on_the_full_layer": {"the_layer_alone": {"room_above_the_roomiest_site_Å": 2.8, "gap_eV": {"r²SCAN+rVV10": 5.73, "HSE06-D3(BJ)": 6.66}, "band_edges_from_the_vacuum_eV": {"r²SCAN+rVV10": {"highest_filled": -7.45, "lowest_empty": -1.72}, "HSE06-D3(BJ)": {"highest_filled": -8.12, "lowest_empty": -1.46}}, "dipole_e_Å": -0.35}, "binding": {"value": {"quantity": "adsorption energy of the whole precursor, which is negative where it binds", "eV": {"r²SCAN+rVV10": -0.65, "HSE06-D3(BJ)": -0.57, "optB88-vdW": -0.84, "rev-vdW-DF2": -0.54, "ωB97M-V": -0.65}, "agreement": "The slab's 5 methods with dispersion agree on the sign, and span 0.30 eV, or 46% of r²SCAN+rVV10's value."}, "held_by": "no bond or hydrogen bond, going by distances", "shortest_distances_Å": {"its H to an inhibitor's F": 2.37}, "height_of_its_Ru_above_the_undisturbed_layer's_highest_heavy_atom_Å": -0.2, "bader_charge_of_the_bound_molecule_e": 0.0}, "reactions": [{"sort": "addition of the face's O–H to its tmm ligand and its Ru", "equation": "O–H* + Ru(tmm)(CO)₃ → O–Ru(CO)₃(tmm·H)*"}, {"sort": "loss of its CO to the gas", "equation": "Ru(tmm)(CO)₃ → Ru(tmm)(CO)₂* + CO", "outcome": "Its products didn't keep their bonds as DFT relaxed them."}], "not_searched": ["No attack on the inhibitor was searched, since none of the usual sorts suits it and this precursor."], "rates": {"celsius": [150, 250, 350], "gas_pressure_Pa": 10, "log10_collisions_with_a_site_per_second": [4.2, 4.2, 4.1], "the_whole_molecule": {"vibrations": "estimated", "entropy_of_adsorption_J_per_mol_K_at_250_C_and_1_bar": -184, "desorption": {"log10_prefactor_per_second_at_250_C": 17.6, "arrhenius_activation_energy_eV_at_250_C": {"r²SCAN+rVV10": 0.53, "optB88-vdW": 0.73, "ωB97M-V": 0.54}, "log10_rate_constant_per_second": {"r²SCAN+rVV10": [11.2, 12.4, "at once"], "rev-vdW-DF2": [12.5, "at once", "at once"], "optB88-vdW": [8.9, 10.5, 11.7], "HSE06-D3(BJ)": [12.1, "at once", "at once"], "ωB97M-V": [11.2, 12.4, "at once"], "spread": [3.6, null, null]}}, "log10_share_of_sites_taken_if_it_did_not_react": {"r²SCAN+rVV10": [-7.0, -8.3, -9.1], "rev-vdW-DF2": [-8.3, -9.3, -10.0], "optB88-vdW": [-4.6, -6.4, -7.5], "HSE06-D3(BJ)": [-7.9, -9.0, -9.7], "ωB97M-V": [-6.9, -8.2, -9.1], "spread": [3.7, 2.9, 2.5]}}, "reactions": [{"equation": "O–H* + Ru(tmm)(CO)₃ → O–Ru(CO)₃(tmm·H)*"}]}}, "on_the_layer_with_one_molecule_missing": {"the_layer_alone": {"room_above_the_roomiest_site_Å": 4.6, "gap_eV": {"r²SCAN+rVV10": 5.87, "HSE06-D3(BJ)": 6.76}, "band_edges_from_the_vacuum_eV": {"r²SCAN+rVV10": {"highest_filled": -7.55, "lowest_empty": -1.68}, "HSE06-D3(BJ)": {"highest_filled": -8.22, "lowest_empty": -1.46}}, "dipole_e_Å": -0.29}, "binding": {"value": {"quantity": "adsorption energy of the whole precursor, which is negative where it binds", "eV": {"r²SCAN+rVV10": -0.66, "HSE06-D3(BJ)": -0.75, "optB88-vdW": -0.93, "rev-vdW-DF2": -0.6, "ωB97M-V": -0.75}, "agreement": "The slab's 5 methods with dispersion agree on the sign, and span 0.33 eV, or 50% of r²SCAN+rVV10's value."}, "held_by": "no bond or hydrogen bond, going by distances", "shortest_distances_Å": {"its O to the face's Si": 3.2}, "height_of_its_Ru_above_the_undisturbed_layer's_highest_heavy_atom_Å": -2.0, "bader_charge_of_the_bound_molecule_e": 0.0}, "reactions": [{"sort": "addition of the face's O–H to its tmm ligand and its Ru", "equation": "O–H* + Ru(tmm)(CO)₃ → O–Ru(CO)₃(tmm·H)*"}, {"sort": "loss of its CO to the gas", "equation": "Ru(tmm)(CO)₃ → Ru(tmm)(CO)₂* + CO", "outcome": "DFT converged a saddle, which in the learned potential leads from the whole precursor to the products. On the way in between the inhibitors, the potential found no hump that lay above both its own top of the reaction and a level 1.1 eV under the gas.", "values": [{"quantity": "energy of the saddle, from the layer and the gas apart", "eV": {"r²SCAN+rVV10": 1.17, "HSE06-D3(BJ)": 1.16, "optB88-vdW": 0.85, "rev-vdW-DF2": 1.28, "ωB97M-V": 0.92}, "agreement": "The slab's 5 methods with dispersion agree on the sign, and span 0.43 eV, or 37% of r²SCAN+rVV10's value."}, {"quantity": "barrier, from the bound precursor to the saddle", "eV": {"r²SCAN+rVV10": 1.83, "HSE06-D3(BJ)": 1.9, "optB88-vdW": 1.78, "rev-vdW-DF2": 1.88, "ωB97M-V": 1.67}, "agreement": "The slab's 5 methods with dispersion span 0.23 eV, or 13% of r²SCAN+rVV10's value."}, {"quantity": "that top less the same reaction's on the clean face, each from its own reactants apart, in its own cell and at its own best site, which needn't be the same one", "eV": {"r²SCAN+rVV10": 0.13, "HSE06-D3(BJ)": 0.21, "optB88-vdW": 0.15, "rev-vdW-DF2": 0.19, "ωB97M-V": 0.08}, "agreement": "The slab's 5 methods with dispersion agree on the sign, and span 0.13 eV, or 100% of r²SCAN+rVV10's value."}, {"quantity": "reaction energy with all the products on the surface, from the layer and the gas apart", "eV": {"r²SCAN+rVV10": 0.97, "HSE06-D3(BJ)": 0.87, "optB88-vdW": 0.69, "rev-vdW-DF2": 1.06, "ωB97M-V": 0.62}, "agreement": "The slab's 5 methods with dispersion agree on the sign, and span 0.44 eV, or 45% of r²SCAN+rVV10's value."}, {"quantity": "reaction energy with its last product in the gas, from the layer and the gas apart", "eV": {"r²SCAN+rVV10": 1.07, "HSE06-D3(BJ)": 0.98, "optB88-vdW": 0.82, "rev-vdW-DF2": 1.15, "ωB97M-V": 0.72}, "agreement": "The slab's 5 methods with dispersion agree on the sign, and span 0.43 eV, or 40% of r²SCAN+rVV10's value."}], "states": [{"state": "the reaction's top", "energy_eV": 1.17, "lengths_Å": {"Ru138–O92": 2.72, "Ru138–C151": 2.85}, "height_of_its_Ru_above_the_undisturbed_layer's_highest_heavy_atom_Å": -2.5, "bonded_neighbours_Å": {"O92": "H93 0.96, Si71 1.62", "Ru138": "C153 1.86, C149 1.89, C140 2.07, C141 2.13, C142 2.26, C139 2.30", "C151": "O152 1.13"}, "bader_charges_e": {"O92": -1.46, "Ru138": 0.88, "C151": 1.15}, "gap_eV": {"r²SCAN+rVV10": 3.07, "HSE06-D3(BJ)": 3.97}, "dipole_e_Å": -0.7}, {"state": "the products on the surface", "energy_eV": 0.97, "lengths_Å": {"Ru138–O92": 2.31, "Ru138–C151": 5.34}, "height_of_its_Ru_above_the_undisturbed_layer's_highest_heavy_atom_Å": -2.8, "bonded_neighbours_Å": {"O92": "H93 0.97, Si71 1.63, Ru138 2.31", "Ru138": "C153 1.88, C149 1.88, C140 2.07, C141 2.14, C142 2.26, C139 2.26, O92 2.31", "C151": "O152 1.13"}, "bader_charges_e": {"O92": -1.45, "Ru138": 0.89, "C151": 1.21}, "gap_eV": {"r²SCAN+rVV10": 3.53, "HSE06-D3(BJ)": 4.3}, "dipole_e_Å": -1.01}, {"state": "the surface without what leaves", "energy_eV": 1.07, "lengths_Å": {"Ru138–O92": 2.32}, "height_of_its_Ru_above_the_undisturbed_layer's_highest_heavy_atom_Å": -2.8, "bonded_neighbours_Å": {"O92": "H93 0.97, Si71 1.63, Ru138 2.32", "Ru138": "C153 1.88, C149 1.88, C140 2.07, C141 2.14, C139 2.26, C142 2.26, O92 2.32"}, "bader_charges_e": {"O92": -1.45, "Ru138": 0.88}, "gap_eV": {"r²SCAN+rVV10": 3.5, "HSE06-D3(BJ)": 4.28}, "dipole_e_Å": -1.02}]}], "not_searched": ["No attack on the inhibitor was searched, since none of the usual sorts suits it and this precursor."], "rates": {"celsius": [150, 250, 350], "gas_pressure_Pa": 10, "log10_collisions_with_a_site_per_second": [4.2, 4.2, 4.1], "the_whole_molecule": {"vibrations": "estimated", "entropy_of_adsorption_J_per_mol_K_at_250_C_and_1_bar": -184, "desorption": {"log10_prefactor_per_second_at_250_C": 17.6, "arrhenius_activation_energy_eV_at_250_C": {"r²SCAN+rVV10": 0.54, "rev-vdW-DF2": 0.48, "optB88-vdW": 0.82, "HSE06-D3(BJ)": 0.63, "ωB97M-V": 0.64}, "log10_rate_constant_per_second": {"r²SCAN+rVV10": [11.0, 12.3, "at once"], "rev-vdW-DF2": [11.8, 12.9, "at once"], "optB88-vdW": [7.8, 9.7, 10.9], "HSE06-D3(BJ)": [10.0, 11.5, 12.4], "ωB97M-V": [10.0, 11.4, 12.4], "spread": [4.0, 3.2, null]}}, "log10_share_of_sites_taken_if_it_did_not_react": {"r²SCAN+rVV10": [-6.8, -8.1, -9.0], "rev-vdW-DF2": [-7.6, -8.7, -9.5], "optB88-vdW": [-3.6, -5.5, -6.8], "HSE06-D3(BJ)": [-5.8, -7.3, -8.3], "ωB97M-V": [-5.7, -7.3, -8.3], "spread": [4.0, 3.2, 2.7]}}, "reactions": [{"equation": "O–H* + Ru(tmm)(CO)₃ → O–Ru(CO)₃(tmm·H)*"}, {"equation": "Ru(tmm)(CO)₃ → Ru(tmm)(CO)₂* + CO", "vibrations": "estimated", "over_its_transition_state_from_the_bound_molecule": {"log10_prefactor_per_second_at_250_C": 13.3, "log10_rate_constant_per_second": {"r²SCAN+rVV10": [-8.1, -4.0, -1.2], "rev-vdW-DF2": [-8.7, -4.5, -1.6], "optB88-vdW": [-7.6, -3.6, -0.9], "HSE06-D3(BJ)": [-9.0, -4.8, -1.9], "ωB97M-V": [-6.2, -2.5, 0.0], "spread": [2.8, 2.3, 1.9]}}, "log10_rate_per_site_per_second_if_it_were_the_only_reaction": {"r²SCAN+rVV10": [-14.9, -12.2, -10.2], "rev-vdW-DF2": [-16.3, -13.2, -11.1], "optB88-vdW": [-11.2, -9.1, -7.7], "HSE06-D3(BJ)": [-14.8, -12.0, -10.1], "ωB97M-V": [-12.0, -9.8, -8.2], "spread": [5.1, 4.1, 3.4]}}]}}, "run_times": ["annealing of the layer with the learned potential PET-MAD and D3(BJ), 2 runs (137 to 155 atoms): 988 to 996 s each on 16 vCPUs (AMD EPYC).", "search for the precursor's poses on the layer with the learned potential PET-MAD and D3(BJ), 2 runs (154 to 172 atoms): 671 to 928 s each on 16 vCPUs (AMD EPYC).", "search for the precursor's reaction in the layer with the learned potential PET-MAD and D3(BJ), 4 runs (154 to 172 atoms): 2,528 to 4,323 s each on 16 vCPUs (AMD EPYC, Intel Xeon).", "r²SCAN+rVV10 relaxation of a molecule in the DFT code, with the learned potential PET-MAD choosing the steps, 2 runs (2 to 17 atoms): 12 to 77 s each on 8 vCPUs (AMD EPYC).", "r²SCAN+rVV10 single point of a molecule in the DFT code, with a search for lower electronic states, 2 runs (2 to 17 atoms): 19 to 88 s each on 8 vCPUs (AMD EPYC).", "r²SCAN+rVV10 relaxation, with the learned potential PET-MAD choosing the steps, 22 runs (137 to 172 atoms): 32 to 450 s each on 16 vCPUs (AMD EPYC, Intel Xeon).", "anneals by molecular dynamics, and relaxations with a learned potential, and not DFT, 8 runs (154 to 172 atoms): 130 to 207 s each on one shared H100.", "r²SCAN+rVV10 single point, with a search for lower electronic states, 14 runs (137 to 172 atoms): 46 to 611 s each on 16 vCPUs (AMD EPYC, Intel Xeon).", "r²SCAN+rVV10 search for a saddle in the DFT code, with the learned potential PET-MAD choosing the steps, 3 runs (154 to 172 atoms): 116 to 592 s each on 16 vCPUs (AMD EPYC).", "r²SCAN+rVV10 held relaxation, with the learned potential PET-MAD choosing the steps, 2 runs (172 atoms): 92 to 135 s each on 16 vCPUs (AMD EPYC).", "rev-vdW-DF2 single point, with a search for lower electronic states, 2 runs (137 to 155 atoms): 46 to 121 s each on 16 vCPUs (AMD EPYC, Intel Xeon).", "optB88-vdW single point, with a search for lower electronic states, 2 runs (137 to 155 atoms): 143 to 168 s each on 16 vCPUs (AMD EPYC, Intel Xeon).", "HSE06-D3(BJ) single point, with a search for lower electronic states, 2 runs (137 to 155 atoms): 272 to 584 s each on 16 vCPUs (Intel Xeon).", "ωB97M-V single point, with a search for lower electronic states, 2 runs (137 to 155 atoms): 738 to 973 s each on 16 vCPUs (AMD EPYC).", "rev-vdW-DF2 single point of a molecule in the DFT code, with a search for lower electronic states, 2 runs (2 to 17 atoms): 11 to 53 s each on 8 vCPUs (AMD EPYC, Intel Xeon).", "optB88-vdW single point of a molecule in the DFT code, with a search for lower electronic states, 2 runs (2 to 17 atoms): 10 to 62 s each on 8 vCPUs (AMD EPYC, Intel Xeon).", "HSE06-D3(BJ) single point of a molecule in the DFT code, with a search for lower electronic states (17 atoms): 12 s on one H100.", "ωB97M-V single point of a molecule in the DFT code, with a search for lower electronic states (17 atoms): 21 s on one H100.", "HSE06-D3(BJ) single point of a molecule in the DFT code, with a search for lower electronic states (2 atoms): 19 s on 8 vCPUs (Intel Xeon).", "ωB97M-V single point of a molecule in the DFT code, with a search for lower electronic states (2 atoms): 28 s on 8 vCPUs (AMD EPYC).", "rev-vdW-DF2 single points on 6 structures in the DFT code, with a search for lower electronic states, 2 runs (154 to 172 atoms): 855 to 946 s each on 16 vCPUs (Intel Xeon).", "optB88-vdW single points on 6 structures in the DFT code, with a search for lower electronic states, 2 runs (154 to 172 atoms): 335 to 756 s each on 16 vCPUs (AMD EPYC).", "HSE06-D3(BJ) single points on 6 structures in the DFT code, with a search for lower electronic states, 2 runs (154 to 172 atoms): 1,710 to 4,883 s each on 16 vCPUs (Intel Xeon).", "a run of the DFT code that needed more memory, 2 runs (154 to 170 atoms): 724 to 17,610 s each on 16 vCPUs (Intel Xeon).", "ωB97M-V single points on 6 structures in the DFT code, with a search for lower electronic states, 2 runs (154 to 172 atoms): 3,185 to 5,802 s each on 32 vCPUs (AMD EPYC, Intel Xeon).", "r²SCAN+rVV10 force constants by finite differences in the DFT code, 3 runs (137 to 154 atoms): 114 to 1,585 s each on 16 vCPUs (AMD EPYC, Intel Xeon).", "r²SCAN+rVV10 force constants by finite differences in the DFT code (17 atoms): 1,204 s on 8 vCPUs (Intel Xeon)."]}